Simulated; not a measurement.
{"formula": "Fe4Ni", "space_group": "I4/m", "property": "magnetic moments under pressure", "method": {"name": "r²SCAN, from cells of slightly less and more volume with the shape and atoms relaxed, at 0 K", "program": "dft", "known_error": "In our tests of r²SCAN on three strongly magnetic metals, the net moment's fall with pressure was within 12% of the measured one in two of them, but three times too small in YFe₂, and in 29 crystals whose d ln m/d ln V was 1 or more, another meta-GGA found no magnetic order in half, and typically differed by a factor of two in the rest."}, "notes": ["The remaining notes are on the crystal's structure and ground state.", "r²SCAN puts the magnetic metals Cr, Fe and Co too low in energy beside many of their compounds, so one that has been made can seem unstable, most of all where that element is among its competing phases.", "r²SCAN can give a metal moments that are too large, or that the real one lacks, and can choose the wrong order."], "values": {"log_moment_slope_with_log_volume": 0.45, "hydrostatic_bulk_modulus_GPa": 186}, "measured": ["Measured on Fe0.8Ni0.2 (alloy, ε (hcp), P63/mmc): bulk modulus 171.8 GPa (high-pressure phase, extrapolated to zero pressure, diamond-anvil XRD)."], "structure": {"cell": {"a": 6.34, "c": 2.888}, "sites": [["Fe", "8h", 0.1998, 0.3994, 0], ["Ni", "2a", 0, 0, 0]], "relaxed_in": "r²SCAN", "starting_structure": "a calculated one from the Alexandria database"}, "ground_state": {"method": "r²SCAN", "program": "dft", "energy_above_hull_meV_per_atom": 11, "magnetic_order": "ferromagnetic"}, "notes_on_the_results": {"notes": ["With 2% less and more volume (steps of 0.02 in ln V), and the shape and atoms relaxed, in the same magnetic order, the pressure changes by +3.87 and −3.57 GPa, which is a bulk modulus of 186 GPa. Each 1% of volume changes a by 0.33% and c by 0.34%.", "The integral of the spin density's size, which is 2.66 μB per atom, changes by −0.94% when squeezed and by +0.87% when stretched, so d ln m/d ln V is 0.45. The net moment changes by −0.089 and +0.075 μB per formula unit."]}, "run_times": {"this_property": ["r²SCAN relaxation in a fixed cell, 7 runs (5 atoms, 1,536 k-points, spin-polarised): from 12 s (2 steps) to 19 s (3 steps) on 16 vCPUs (AMD EPYC), summing to 1.8 min."]}}